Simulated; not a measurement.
{"formula": "CsLi2BS3", "space_group": "Pnma", "property": "relaxed structure and formation energy", "method": {"name": "r²SCAN", "program": "dft", "known_error": "On compounds other than oxides and halides in our tests, it missed measured formation enthalpies by 0.06 eV per atom and volumes by 1.6% on average. Its competing phases and elements may have used any of our builds. Put on one zero, their energies agreed within 0.13 meV per atom in nine of ten, but about one magnetic run in fifty ended in another state."}, "notes": ["A learned potential took the relaxation's first steps, and DFT finished it. No distortion of lower symmetry was looked for, except any that an order of spins or orbitals brings, so the crystal may be unstable against one.", "The hull is built from a list of measured and predicted phases of these elements, in the same method. Most of those were relaxed by a learned potential and then loosely by DFT, which in a few left the potential's cell as it was.", "A label such as S1 counts that element's sites, in the structure's order.", "Our list of phases has no other structure of this formula, so none was compared.", "The gap in r²SCAN is typically 20 to 30% too narrow, by our tests."], "structure": {"cell": {"a": 10.023, "b": 8.005, "c": 8.074}, "sites": [["Cs", "4c", 0.0053, 0.25, 0.0578], ["Li", "8d", 0.1319, 0.038, 0.5356], ["B", "4c", 0.3316, 0.25, 0.846], ["S", "4c", 0.4596, 0.25, 0.0106], ["S", "8d", 0.23, 0.549, 0.2749]], "relaxed_in": "r²SCAN", "before_relaxation": {"source": "a measured one from the Crystallography Open Database", "space_group": "Pnma", "cell": {"a": 10.004, "b": 8, "c": 8.082}, "sites": [["Cs", "4c", 0.0056, 0.25, 0.0595], ["Li", "8d", 0.1329, 0.0406, 0.5373], ["B", "4c", 0.333, 0.25, 0.8427], ["S", "4c", 0.4591, 0.25, 0.0115], ["S", "8d", 0.2282, 0.5489, 0.2741]]}}, "values": {"formation_energy_eV_per_atom": -1.247, "energy_above_hull_meV_per_atom": 0, "cohesive_energy_eV_per_atom": 3.95, "band_gap_eV": 3.52, "gap_is_direct": false, "least_direct_gap_eV": 3.59, "density_g_per_cm3": 2.6, "volume_Å3_per_atom": 23.14, "magnetic_order": "none", "dimensions_of_bonding": 3, "is_polar": false, "nearest_neighbours_Å": {"B–S": 1.82, "Li–S": 2.38, "Cs–S": 3.52}, "neighbours": {"Cs": "9 S at 3.52 to 3.92 Å [2 more S at 4.57 to 4.61 Å]", "Li": "4 S at 2.38 to 2.49 Å [LiS₄, with angles of 79 to 121°]", "B": "3 S (2 at 1.82 and 1 at 1.85 Å)", "S1": "1 B at 1.85 Å, 4 Li (2 at 2.45 and 2 at 2.49 Å) and 1 Cs at 3.52 Å", "S2": "1 B at 1.82 Å, 2 Li at 2.38 and 2.43 Å and 4 Cs at 3.72 to 3.92 Å"}, "shortest_distances_of_other_pairs_Å": {"Li–Li": 2.77, "Cs–B": 3.69}, "lowest_mixture_of_other_formulas": [{"formula": "CsBS2", "space_group": "R-3c", "share_of_atoms": 0.571, "formation_energy_eV_per_atom": -1.04, "structure_is_by_analogy": true}, {"formula": "Li2S", "space_group": "Fm-3m", "share_of_atoms": 0.429, "formation_energy_eV_per_atom": -1.511, "structure_is_from": "the Materials Project"}], "energy_above_that_mixture_meV_per_atom": -5}, "measured": ["Measured at an unlisted temperature: a = 10.004 Å, b = 8.000 Å and c = 8.082 Å (Zeitschrift für Naturforschung B 57, 1433, 2002; COD 7209463). The relaxed volume is 0.1% larger. In the measured cell, the relaxed fractional coordinates put every atom within 0.03 Å of its measured place.", "Measured: volume 23.10 Å³/atom (diffraction)."], "notes_on_the_results": {"notes": ["Through its 4 S, Li shares edges with 1 Li and 1 B, and corners with 6 Li (Li–S–Li 88 to 158°) and 2 B. Through its 3 S, B shares edges with 2 Li, and corners with 4 Li. That count leaves out Cs.", "The formation energy is relative to bcc Cs, bcc Li, α-rhombohedral B and orthorhombic S₈.", "The relaxed crystal is itself among the listed phases, one from the Materials Project, and the Materials Project or the COD lists a sample in its space group.", "No moments survive from a start with parallel spins.", "The band gap is indirect, from Γ to a point near k = (0, 0, 0.36). At their nearest, the two edges' k-points lie 0.28 Å⁻¹ apart. The least direct gap lies at a point near k = (0, 0, 0.25). Here k is in the reciprocal axes of the conventional cell."]}, "run_times": {"relaxation_and_ground_state": ["The learned potential PET-MAD, first guess at the structure, which DFT may not use (28 atoms): 14 s on 4 vCPUs (Intel Xeon).", "r²SCAN single point, 2 runs (28 atoms): 10 s (72 k-points) and 11 s (3×3×3 k-mesh, spin-polarised) on 16 vCPUs (AMD EPYC).", "r²SCAN relaxation (28 atoms, 3×3×3 k-mesh, 4 steps): 10 s on 16 vCPUs (AMD EPYC).", "r²SCAN single point with band energies, 3 runs (28 atoms, 3×3×3 k-mesh): from 9 s (bands at 18 k-points) to 12 s (bands at 43 k-points) on 16 vCPUs (AMD EPYC), summing to 31 s.", "Together these used 17 vCPU-minutes."]}}